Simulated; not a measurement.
{"formula": "C8H11N5", "space_group": "P-1", "property": "Bader charges", "method": {"name": "r²SCAN+rVV10, with Bader's analysis of an all-electron density by linearised augmented plane waves (LAPW), on the structure that was relaxed by PAW", "program": "dft", "known_error": "We give no figure for the error by LAPW, which is used since the crystal has a C–C bond under 1.3 Å. How the electrons of a short C–C bond, triple or double, are divided between its two carbons is sensitive to the method and the basis, so those carbons' own charges are less sure than an element's mean."}, "notes": ["Sites are numbered by element in the order of the structure's list, and are given only where an element's atoms differ by 0.05 e or more.", "A Bader charge is not an oxidation state: in a salt it's usually smaller, and in an alloy it also counts how the atoms share the space.", "Our own script averages the atoms' charges, and gives any maximum of the density on a bond between two like atoms of a non-metal or metalloid to those atoms.", "The remaining notes are on the crystal's structure and ground state.", "r²SCAN makes azides too stable beside N₂. So an azide can seem stable though the real one would release energy by giving off N₂.", "In a crystal of molecules, the gap in r²SCAN+rVV10 was typically 35 to 45% narrower than by G₀W₀ in our tests."], "structure": {"cell": {"a": 6.808, "b": 8.195, "c": 8.423, "alpha": 69.37, "beta": 88.05, "gamma": 80.8}, "sites": [["C", "2i", 0.1161, 0.1871, 0.5108], ["C", "2i", 0.1226, 0.3594, 0.3845], ["C", "2i", 0.1278, 0.5049, 0.2822], ["C", "2i", 0.1382, 0.6796, 0.1618], ["C", "2i", 0.2549, 0.5331, 0.9528], ["C", "2i", 0.2841, 0.8155, 0.8757], ["C", "2i", 0.3485, 0.759, 0.7461], ["C", "2i", 0.377, 0.4692, 0.6984], ["H", "2i", 0.035, 0.8267, 0.4431], ["H", "2i", -0.0094, 0.7601, 0.1282], ["H", "2i", 0.167, 0.084, 0.4575], ["H", "2i", 0.2171, 0.1642, 0.6174], ["H", "2i", 0.2302, 0.7478, 0.2139], ["H", "2i", 0.2289, 0.3999, 0.0251], ["H", "2i", 0.2618, 0.5005, 0.6008], ["H", "2i", 0.2787, 0.9406, 0.8931], ["H", "2i", 0.3854, 0.3323, 0.7824], ["H", "2i", 0.4059, 0.8268, 0.6235], ["H", "2i", 0.5196, 0.4912, 0.6397], ["N", "2i", 0.227, 0.6729, 1.0021], ["N", "2i", 0.2565, 0.1237, 0.0629], ["N", "2i", 0.3233, 0.0176, 0.1921], ["N", "2i", 0.3294, 0.5834, 0.7976], ["N", "2i", 0.3901, 0.91, 0.3205]], "relaxed_in": "r²SCAN+rVV10", "starting_structure": "a measured one from the Crystallography Open Database"}, "values": {"mean_charges_e": {"C": 0.29, "H": 0.1, "N": -0.7}, "charges_of_unlike_sites_e": {"C1": 0.08, "C2": -0.36, "C3": -0.03, "C4": 0.4, "C5": 1.05, "C6": 0.42, "C7": 0.42, "C8": 0.36, "H1": 0.05, "H2": 0.12, "H3": 0.08, "H4": 0.06, "H5": 0.11, "H6": 0.22, "H7": 0.06, "H8": 0.15, "H9": 0.08, "H10": 0.16, "H11": 0.05, "N1": -1.3, "N2": -0.3, "N3": -0.28, "N4": -1.33, "N5": -0.27}, "mean_basin_volumes_Å3": {"C": 10.6, "H": 5.6, "N": 14.0}}, "ground_state": {"method": "r²SCAN+rVV10", "program": "dft", "energy_above_hull_meV_per_atom": 334, "magnetic_order": "none"}, "notes_on_the_results": {"notes": ["The DFT code warned that the density is so flat near the carbons of a short C–C bond that a maximum could easily appear or vanish there, and that even a small error or strain could then change such an atom's charge by over 1 e.", "The remaining notes are on the crystal's structure and ground state.", "Its volume ends 6% smaller than in the measured structure from which it began. The calculation leaves out thermal and zero-point expansion."]}, "run_times": {"this_property": ["r²SCAN+rVV10 all-electron LAPW single point with Bader charges (48 atoms, 96 k-points): 6.1 min on 16 vCPUs (Intel Xeon)."]}}